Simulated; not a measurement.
{"formula": "Tl3Cr2NpSe6", "space_group": "C2/m", "property": "Bader charges", "method": {"name": "r²SCAN+rVV10, with Bader's analysis of the density", "program": "our DFT code", "known_error": "In our tests on over 100 crystals, our DFT code's and VASP's mean charges of an element differed by 0.01 e in the median, and by about 0.3 e at most, in perchlorates, where our DFT code's match a calculation with all the electrons."}, "notes": ["A Bader charge is not an oxidation state: in a salt it's usually smaller, and in an alloy it also counts how the atoms share the space.", "Our own script averages the atoms' charges, and gives any maximum of the density on a bond between two like atoms of a non-metal or metalloid to those atoms.", "Electrons between the atoms, as in an electride, count as an atom's unless the density has a maximum there.", "The values leave out spin–orbit coupling.", "The remaining notes are on the crystal's structure and ground state.", "A partly filled 5f shell has several states in r²SCAN, and a calculation can end in one that is up to 0.1 eV per atom above the lowest, with another gap and another ranking of the magnetic orders.", "The ground state's moments on neptunium are the spins alone, without the orbital moments that spin–orbit coupling brings. The real moments on neptunium, and their order, may be quite different, or they may vanish.", "r²SCAN puts the filled 5f levels of neptunium too high and the empty ones too low, which can close a gap, and then makes its magnetic order unreliable.", "Without a U, r²SCAN+rVV10 can turn an insulating sulfide or selenide with moments into a metal, as r²SCAN did GaV₄S₈ in our tests, though most such metals had no gap in HSE06 either.", "r²SCAN+rVV10 can give a metal moments that are too large, or that the real one lacks, and can choose the wrong order."], "caution": "The crystal's structure or ground state is in some doubt; see the notes after the results.", "structure": {"cell": {"a": 6.735, "b": 11.619, "c": 8.04, "beta": 106.42}, "sites": [["Tl", "2a", 0, 0, 0], ["Tl", "4g", 0, 0.3451, 0], ["Cr", "4h", 0, 0.1669, 0.5], ["Np", "2d", 0, 0.5, 0.5], ["Se", "4i", 0.1986, 0, 0.6862], ["Se", "8j", 0.2476, 0.3181, 0.695]], "relaxed_in": "r²SCAN+rVV10", "starting_structure": "a calculated one from the Alexandria database"}, "values": {"mean_charges_e": {"Tl": 0.53, "Cr": 1.24, "Np": 1.79, "Se": -0.98}, "mean_basin_volumes_Å3": {"Tl": 28.9, "Cr": 11.4, "Np": 20.9, "Se": 28.6}}, "ground_state": {"method": "r²SCAN+rVV10", "program": "our DFT code", "energy_above_hull_meV_per_atom": 36, "magnetic_order": "ferromagnetic", "kind_of_order_is_decided_in_this_method": false}, "notes_on_the_results": {"notes": ["The remaining notes are on the crystal's structure and ground state.", "The magnetic order is undecided, since the states that were compared may fill their orbitals differently.", "Spin–orbit coupling takes the ground state's density of states at the Fermi level from 0.18 to 0.35 per eV per atom."]}, "run_times": {"this_property": ["Our DFT code, r²SCAN+rVV10 single point with Bader charges (12 atoms, 288 k-points, spin-polarised): 3.3 min on 16 vCPUs (Intel Xeon)."]}}